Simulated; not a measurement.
{"formula": "Li2CdGeF8", "space_group": "Cmmm", "property": "spin–orbit splittings at the band edges", "method": {"name": "r²SCAN with spin–orbit coupling", "program": "dft", "known_error": "In our tests on 11 semiconductors with no atom heavier than tellurium, r²SCAN's split-off energies were typically 5% under the measured ones (in Carrier and Wei, arXiv:cond-mat/0403409), while its gaps are usually too narrow, and its spin splittings have had only one test against measurement (Sakano et al., arXiv:1205.3005)."}, "notes": ["The bands, and so the gap, were made self-consistent with spin–orbit coupling, with no atom moved.", "The crystal has an inversion, which with time reversal keeps every level twofold, so no band's spins are split.", "Coordinates of k are in the reciprocal axes of the conventional cell.", "The remaining notes are on the crystal's structure and ground state.", "The gap of a halide in r²SCAN is typically 25 to 35% too narrow, by our tests."], "values": {"r²SCAN_gap_without_the_coupling_eV": 5.0, "r²SCAN_gap_with_the_coupling_eV": 5.0, "valence_top_at": "zone-boundary point k = (0.5, 0.5, 0.5)", "conduction_bottom_at": "Γ", "valence_spin_splitting_meV": 0, "valence_spin_splitting_coefficient_α_eV_Å": 0, "conduction_spin_splitting_meV": 0, "conduction_spin_splitting_coefficient_α_eV_Å": 0}, "structure": {"cell": {"a": 6.403, "b": 6.637, "c": 6.54}, "sites": [["Li", "4k", 0, 0, 0.2306], ["Cd", "2b", 0.5, 0, 0], ["Ge", "2c", 0.5, 0, 0.5], ["F", "4i", 0, 0.1853, 0], ["F", "4j", 0, 0.2324, 0.5], ["F", "8o", 0.3029, 0, 0.2989]], "relaxed_in": "r²SCAN", "starting_structure": "a calculated one from the Alexandria database"}, "ground_state": {"method": "r²SCAN", "program": "dft", "energy_above_hull_meV_per_atom": 68, "magnetic_order": "none"}, "notes_on_the_results": {"notes": ["Without the coupling, neither edge is a threefold level that lies clear of the other bands, so no split-off energy is given."]}, "run_times": {"this_property": ["r²SCAN+SOC single point with band energies (12 atoms, 72 k-points, with a search for the band edges over many further k-points): 9 s on 16 vCPUs (Intel Xeon)."]}}